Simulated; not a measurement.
{"formula": "Ca3ScTa3N8", "space_group": "R-3m", "property": "band gap", "method": {"name": "HSE06, without phonons or spin–orbit coupling, but for the values that name the coupling", "program": "dft", "known_error": "In our tests on 27 semiconductors to which it gave under 1 eV, HSE06 missed the measured gap by 0.2 eV on average."}, "notes": ["The change that spin–orbit coupling makes to the gap is from HSE06 made self-consistent with it."], "structure": {"cell": {"a": 6.303, "c": 16.726}, "sites": [["Ca", "9d", 0.5, 0, 0.5], ["Sc", "3a", 0, 0, 0], ["Ta", "9e", 0.5, 0, 0], ["N", "6c", 0, 0, 0.2623], ["N", "18h", 0.1609, 0.8391, 0.6007]], "relaxed_in": "r²SCAN", "starting_structure": "a calculated one from the Alexandria database"}, "values": {"band_gap_eV": 0.67, "gap_type": "direct", "valence_top_at": "Γ", "conduction_bottom_at": "Γ", "least_direct_gap_eV": 0.67, "band_gap_with_spin_orbit_eV": 0.64, "least_direct_gap_with_spin_orbit_eV": 0.64}, "ground_state": {"method": "r²SCAN", "program": "dft", "energy_above_hull_meV_per_atom": 83, "band_gap_eV": 0.12, "band_gap_with_spin_orbit_eV": 0.1, "magnetic_order": "none"}, "notes_on_the_results": {"notes": ["The coupling changes the ground state's gap by at most a third, and on average narrows its direct gaps by under a third of the least one, so the bands are taken not to be inverted by it."]}, "run_times": {"this_property": ["HSE06 single point with band energies, 2 runs (15 atoms, 108 k-points, bands at 3 k-points): 36 to 38 s each on 16 vCPUs (AMD EPYC).", "HSE06 single point (15 atoms, 108 k-points): 23 s on 16 vCPUs (AMD EPYC).", "HSE06+SOC single point (15 atoms, 108 k-points): 2.3 min on 16 vCPUs (AMD EPYC).", "HSE06+SOC single point with band energies (15 atoms, 108 k-points, bands at 3 k-points): 2.8 min on 32 vCPUs (AMD EPYC).", "Together these used 2.5 vCPU-hours."]}}